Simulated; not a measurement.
{"formula": "CsLiZnS2", "space_group": "I-4m2", "property": "refractive index and optical absorption", "method": {"name": "r²SCAN by independent particles, moved to HSE06's gap, without excitons, local fields, phonons or spin–orbit coupling", "program": "dft", "known_error": "In our tests on 54 crystals with direct gaps over 1.2 eV, it missed the refractive index measured below the gap by 3% on average, while Abbe numbers were about a quarter too high, and absorption near the edge was often only half the measured."}, "notes": ["The onsets share the error of HSE06's gap. In our tests on 150 semiconductors to which it gave 1 to 4 eV, HSE06 missed the measured gap by 0.3 eV on average, and was up to about 1 eV too narrow in ionic ones.", "The remaining notes are on the crystal's structure and ground state.", "The gap in r²SCAN is typically 20 to 30% too narrow, by our tests."], "structure": {"cell": {"a": 4.045, "c": 14.157}, "sites": [["Cs", "2a", 0, 0, 0], ["Li", "2c", 0, 0.5, 0.25], ["Zn", "2d", 0, 0.5, 0.75], ["S", "4e", 0, 0, 0.3414]], "relaxed_in": "r²SCAN", "starting_structure": "a calculated one from the Materials Project"}, "values": {"refractive_index_at_long_wavelengths": 2.07, "electronic_permittivity": 4.29, "refractive_index_at_589_nm": 2.14, "refractive_index_at_589_nm_by_polarisation": {"across c": 2.16, "along c": 2.1}, "birefringence_at_long_wavelengths": 0.05, "birefringence_at_589_nm": 0.06, "abbe_number": 20, "onset_of_direct_absorption_at_1_per_μm_eV": 3.78, "onset_above_band_gap_eV": 0.03, "onset_of_direct_absorption_at_10_per_μm_eV": 4.38, "direct_absorption_at_589_nm_per_μm": 0, "efficiency_of_an_ideal_solar_cell_0.5_μm_thick_by_direct_absorption_percent": 0.3}, "ground_state": {"method": "r²SCAN", "program": "dft", "energy_above_hull_meV_per_atom": 0, "magnetic_order": "none"}, "notes_on_the_results": {"notes": ["Every transition is moved up by 0.57 eV, which makes the least direct gap 3.75 eV, as in HSE06. That is also its band gap.", "The transition across r²SCAN's least direct gap, at Γ, is allowed: its Kane energy 2|p|²/m is 4.56 eV, as a mean over polarisations (6.8 across c and 0.00 along c). That is summed over the 2 transitions within about 0.03 eV of the lowest. Another strong transition lies only 0.03 eV higher, and isn't counted.", "The polarisations' onsets lie close together: their spread, from where one reaches 1 per μm to where all do, is 0.03 eV.", "Up to 11 eV, the mean ε₂, smoothed by 0.1 eV, has peaks of 7.5 at 7.8 eV and 7.7 at 8.3 eV."]}, "run_times": {"this_property": ["HSE06 single point with band energies (5 atoms, 75 k-points, bands at 2 k-points): 9 s on 16 vCPUs (Intel Xeon).", "r²SCAN single point with independent-particle optics (5 atoms, 147 k-points, 41 bands, k·p interpolation between the k-points): 24 s on 4 vCPUs (Intel Xeon).", "r²SCAN single point with independent-particle optics (5 atoms, 147 k-points, 1 k-point for the optics, 11 empty bands): 11 s on 4 vCPUs (Intel Xeon).", "Together these used 4.7 vCPU-minutes."]}}